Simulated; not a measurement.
{"formula": "I", "space_group": "Cmce", "property": "an insulator's optical gap, which is its quasiparticle gap less the exciton's binding", "method": {"name": "G₀W₀ with the Bethe–Salpeter equation, starting from the crystal as relaxed in r²SCAN+rVV10", "program": "dft", "as_run": ["Optical gap by G₀W₀ and the Bethe–Salpeter equation, in the DFT code, from r²SCAN's states on its structure from r²SCAN+rVV10. Spin–orbit coupling, phonons and the ions' screening are left out."], "by_quantity": ["optical gap: G₀W₀ and the Bethe–Salpeter equation, for the lowest exciton, which may be dark or indirect; estimated for the indirect exciton, with the direct one at 1.89 eV"], "in_general": "The lowest singlet exciton's binding energy is taken off G₀W₀'s gap from r²SCAN, which copper can make 1 eV too low. Spin–orbit coupling, phonons and the ions' screening are left out. The result missed 45 measured optical gaps above 3 eV by 0.4 eV on average, against HSE06's 0.8. It was 0.3 eV too high in d⁰ and f⁰ oxides under 5 eV, probably partly because our basis is incomplete, and averaged 0.3 too low above 5 eV. The DFT code calculates the quasiparticle levels and solves the equation. Our own scripts extrapolate both in k-points and basis, subtract the binding from the gap, and use the Wannier–Mott formula for an exciton that is too wide.", "caveats": ["No parameter was fitted to measurement, but r²SCAN is G₀W₀'s usual start here because it came nearest to measured gaps in tests, which may have included this crystal."]}, "notes": ["Optical gap by G₀W₀ and the Bethe–Salpeter equation, in the DFT code, from r²SCAN's states on its structure from r²SCAN+rVV10. Spin–orbit coupling, phonons and the ions' screening are left out."], "values": {"optical_gap_by_G₀W₀_and_the_Bethe–Salpeter_equation_in_eV": "1.63 (estimated for the indirect exciton, with the direct one at 1.89 eV)", "energy_of_the_lowest_direct_exciton_by_G₀W₀_and_the_Bethe–Salpeter_equation_in_eV": 1.89, "excess_of_the_least_direct_gap_over_the_band_gap_by_G₀W₀_before_the_exciton_in_eV": 0.26, "binding_energy_of_the_exciton_that_the_optical_gap_counts_in_eV": 0.3, "band_gap_by_G₀W₀_before_the_exciton_in_eV": 1.93, "is_found_to_have_a_dark_or_weak_lowest_exciton_with_no_bright_line_within_0.4_eV_(counted_as_no_if_its_brightness_isn't_calculated)": false}, "structure": {"cell": {"a": 7.337, "b": 4.545, "c": 9.757}, "sites": [["I", "8f", 0, 0.1622, 0.1207]], "relaxed_in": "r²SCAN+rVV10", "starting_structure": "a measured one from the Crystallography Open Database"}, "notes_on_the_results": {"notes": ["Band gap by G₀W₀: 1.93 eV, indirect, from a point near k = (0.35, 0.48, 0.47) to a point near k = (1, 0.11, 0). The least direct gap is 2.19 eV, at a point near k = (0, 0.11, 0). In r²SCAN+rVV10 the valence-band top lies elsewhere, at Γ. G₀W₀ puts the band there 0.16 eV below its own top. Here k is in the reciprocal axes of the conventional cell.", "On r²SCAN's bands, all moved by one shift, the equation binds the lowest singlet exciton by 0.30 eV below the least direct gap, with an electronic permittivity of 9.70 in the random-phase approximation, after numerical corrections to the 0.28 and 0.29 eV that meshes of 75 and 147 k-points give. On G₀W₀'s own levels, by a run on a coarse mesh, that becomes 0.30 eV.", "The lowest singlet is dark, with an oscillator strength under 0.0001 per nm³. It sets the optical gap all the same, since it can still absorb a little, by itself or with a phonon. The first bright line lies about 244 meV above it.", "Optical gap: 1.63 eV, with a numerical error of about 0.12 eV. That is an estimate of the indirect exciton's energy. Only the direct exciton is calculated, which lies at 1.89 eV, and the indirect one is taken to be bound as strongly. A compact exciton gains less from an indirect gap, so the real edge may lie somewhat higher. Light makes an indirect exciton only with a phonon, so absorption begins weakly.", "Spin–orbit coupling narrows r²SCAN's gap by 0.21 eV, which isn't included."], "on_the_method": {"caveats": ["Optical gap: 1.63 eV, with a numerical error of about 0.12 eV. That is an estimate of the indirect exciton's energy."], "uncertainty_of_the_calculation": {"optical gap": "0.12 eV"}}}, "run_times": {"this_calculation": ["G₀W₀@r²SCAN quasiparticle energies with their ground state, 2 runs (4 atoms, 403 bands, 100 eV screening cutoff): 8.2 min (72 k-points) and 9.0 min (108 k-points) on 16 vCPUs (AMD EPYC).", "G₀W₀@r²SCAN quasiparticle energies with their ground state, 4 runs (4 atoms, 4 k-points): from 16 s (403 bands, 100 eV screening cutoff) to 7.1 min (1,583 bands, 260 eV screening cutoff) on 4 vCPUs (Intel Xeon), summing to 9.3 min.", "r²SCAN+rVV10 single point with band energies (4 atoms, 60 k-points, bands at 33 k-points): 7 s on 4 vCPUs (AMD EPYC).", "r²SCAN single point, 2 runs (4 atoms): 3 s (60 k-points) and 11 s (252 k-points) on 4 vCPUs.", "r²SCAN single point with band energies, 9 runs (4 atoms): from 4 s (60 k-points, bands at 14 k-points) to 11 s (252 k-points, bands at 53 k-points) on 4 vCPUs, summing to 62 s.", "r²SCAN DFPT permittivity and Born charges with their ground state (4 atoms, 288 k-points, 1,344-point non-uniform k-mesh for the field's response in a reduced basis): 2.2 min on 16 vCPUs (AMD EPYC).", "BSE@r²SCAN singlet and triplet excitons with their ground state and RPA screening, 5 runs (4 atoms): from 20 s (75 k-points, 8 valence and 2 conduction bands, 131 empty bands in the screening, 50 eV screening cutoff) to 1.9 min (147 k-points, 8 valence and 2 conduction bands, 131 empty bands in the screening, 50 eV screening cutoff) on 16 vCPUs, summing to 5.2 min.", "BSE@G₀W₀@r²SCAN singlet exciton with its quasiparticle energies and ground state (4 atoms, 75 k-points, 8 valence and 2 conduction bands, 369 empty bands in the screening, 100 eV screening cutoff): 4.6 min on 16 vCPUs (Intel Xeon).", "r²SCAN+SOC single point with band energies (4 atoms, 60 k-points, with a search for the band edges over many further k-points): 91 s on 16 vCPUs (AMD EPYC).", "Together these used 8.9 vCPU-hours."]}}